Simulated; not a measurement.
{"formula": "BiRhS2", "space_group": "P3m1", "property": "orbital make-up of the electronic states", "method": {"name": "r²SCAN+rVV10, with Löwdin's projections of the states", "program": "our DFT code", "known_error": "In our tests on 61 crystals, our DFT code and VASP agreed within 0.05 eV on a centre and 1 point on a share nine times in ten, but another choice of orbitals often changes a share by 10 to 60% of itself, and typically moves a centre by 0.1 eV, or by 0.3 for an early metal's d and 0.7 for a metal's p."}, "notes": ["Our DFT code projects the states on free atoms' orbitals, made orthogonal by Löwdin's method, and our own script averages over energy, so counts and shares are approximate.", "A shell's centre is the mean energy of the middle 80% of its filled states, over all its element's atoms, and its marks are the means around their 10% and 90% points. Its count includes its share of the bonds, so a formally empty shell has one too.", "Energies are from the Fermi level, and states are counted down to −12 eV, or −17 for Bi 6s, Bi 6p and S 3p. A shell may have gaps between its marks, so its centre is a mean and needn't be a level. Weight in a distant band can pull a mark far out, and the centre too.", "Densities of states are of both spins, and are converged to about 5%, except beside narrow peaks and in dips. Those at the Fermi level are averaged over about 0.1 eV, so beside a steep edge they take in its tail.", "The rest of the states lies in shells that aren't named, such as most elements' outer s, or in no orbital, as between the atoms. Most metals' empty p shells aren't projected on, so their neighbours' counts and shares take in part of that weight.", "These states are calculated without spin–orbit coupling, which would split Bi 6p."], "structure": {"cell": {"a": 3.509, "c": 7.839}, "sites": [["Bi", "1a", 0, 0, 0], ["Rh", "1b", "1/3", "2/3", 0.4896], ["S", "1a", 0, 0, 0.3393], ["S", "1c", "2/3", "1/3", 0.65]], "relaxed_in": "r²SCAN+rVV10", "starting_structure": "a calculated one from the Alexandria database"}, "values": {"filled_shells": {"Bi 6s": {"electrons_per_atom": 1.9, "centre_eV": -10.85, "lower_mark_eV": -13.1, "upper_mark_eV": -6.3}, "Bi 6p": {"electrons_per_atom": 2.7, "centre_eV": -3.02, "lower_mark_eV": null, "upper_mark_eV": -0.7}, "Rh 4d": {"electrons_per_atom": 7.8, "centre_eV": -3.09, "lower_mark_eV": -5.8, "upper_mark_eV": -1.1}, "S 3p": {"electrons_per_atom": 4.4, "centre_eV": -4.07, "lower_mark_eV": -6.3, "upper_mark_eV": -1.1}}, "states_at_the_fermi_level_per_eV_per_atom": 0.17, "mean_states_per_eV_per_atom_in_ranges_from_the_fermi_level": {"−1.5 to 0 eV": 0.63, "−0.3 to 0 eV": 0.17, "0 to 0.3 eV": 0.17, "0 to 1.5 eV": 0.39}, "shares_at_the_fermi_level_percent": {"Bi 6p": 63, "S 3p": 16, "Rh 4d": 13, "Bi 6s": 3, "the rest": 5}, "states_at_the_fermi_level_per_eV_per_atom_of_its_element": {"Bi 6s": 0.017, "Bi 6p": 0.42, "Rh 4d": 0.087, "S 3p": 0.053}}, "ground_state": {"method": "r²SCAN+rVV10", "program": "our DFT code", "energy_above_hull_meV_per_atom": 83, "magnetic_order": "none"}, "notes_on_the_results": {"notes": ["Part of Bi 6p lies far down, among the s bands, which pull its lower mark down to −8.5 eV, so that isn't given as a value.", "Within 1.5 eV of the Fermi level the density of states, per eV and atom and averaged over about 0.1 eV, is highest (1.14) at −1.15 eV. It stays above half of that from −2.38 to −0.68 eV, which reaches beyond those 1.5 eV. Within 1.5 eV of the Fermi level it is lowest (0.17) at the Fermi level."]}, "run_times": {"this_property": ["Our DFT code, r²SCAN+rVV10 single point with density of states (4 atoms, 720 k-points, 4,356-point k-mesh for the density of states): 16 s on 16 vCPUs (Intel Xeon)."]}}